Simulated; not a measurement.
{"formula": "PdF4", "space_group": "Fdd2", "property": "core-level binding energy in X-ray photoemission", "of": {"line": "Pd 3d5/2"}, "method": {"name": "HSE06 without the valence electrons' spin–orbit coupling, with a core electron taken out of one atom in a supercell of 40 atoms, and the valence electrons relaxed (ΔSCF)", "program": "dft", "known_error": "In our tests without moments, this calculation in HSE06 put 15 measured lines of elements past Ti too low by 0.4 to 2.8 eV, so only differences between one element's crystals should be set against measurements."}, "notes": ["The hole leaves the supercell charged. The DFT code adds 0.66 eV for its periodic images, with the electrons' permittivity of 3.2 to 4.5 that it gives in r²SCAN.", "Counted from the valence band's top, an energy tells as much of that top as of the atom's charge, and a spectrum that is counted from the Fermi level would lie higher.", "The energies are the calculation's own, with no measured line to set their scale. In the supercell, the DFT code's search for a lower state of the electrons was off. Satellites, vibrations and surfaces are left out.", "The remaining notes are on the crystal's structure and ground state.", "In our tests on compounds of Rh, Ir, Pd, Pt or Au with oxygen or a halogen, the gap in r²SCAN was typically 30 to 50% narrower than HSE06's, which may itself be too wide."], "values": {"binding_energy_from_the_valence_band_top_eV": 336.49, "counted_from": "the valence band's top"}, "structure": {"cell": {"a": 9.16, "b": 9.426, "c": 5.794}, "sites": [["Pd", "8a", 0, 0, 0], ["F", "16b", 0.1132, 0.0895, 0.7807], ["F", "16b", 0.1144, 0.0915, 0.2589]], "relaxed_in": "r²SCAN", "starting_structure": "a measured one from the Crystallography Open Database"}, "ground_state": {"method": "r²SCAN", "program": "dft", "energy_above_hull_meV_per_atom": 0, "magnetic_order": "none"}, "notes_on_the_results": {"notes": ["The same calculation in plain r²SCAN gives 338.60 eV. Part of that difference is the core's own, and alike in all of the element's crystals."]}, "run_times": {"this_property": ["HSE06 single point (10 atoms, 4×4×4 k-mesh): 10 s on 16 vCPUs (AMD EPYC).", "r²SCAN DFPT permittivity and Born charges with their ground state (10 atoms, 189 k-points, 189-point k-mesh for the density and further k-points of its own for the field's response): 11 s on 16 vCPUs (AMD EPYC).", "pydefect, image-charge correction: 2 s on 4 vCPUs (Intel Xeon).", "HSE06 ΔSCF core-level binding energy from a ground state and a spin-polarised core-hole run (40 atoms, 16 k-points): 14 min on 16 vCPUs (AMD EPYC).", "r²SCAN single point (10 atoms, 4×4×4 k-mesh): 4 s on 4 vCPUs (AMD EPYC).", "r²SCAN ΔSCF core-level binding energy from a ground state and a spin-polarised core-hole run (40 atoms, 16 k-points): 56 s on 16 vCPUs (AMD EPYC).", "Together these used 4.0 vCPU-hours."]}}